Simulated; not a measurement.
{"formula": "CaYAlO4", "space_group": "I4mm", "property": "relaxed structure and formation energy", "method": {"name": "r²SCAN", "program": "dft", "known_error": "On oxides and halides in our tests, it missed measured formation enthalpies by 0.07 eV per atom and volumes by 1% on average. Its competing phases and elements may have used one too. Put on one zero, their energies agreed within 0.13 meV per atom in nine of ten, but about one magnetic run in fifty ended in another state."}, "notes": ["A learned potential took the relaxation's first steps, and DFT finished it. No distortion of lower symmetry was looked for, except any that an order of spins or orbitals brings, so the crystal may be unstable against one.", "The hull is built from a list of measured and predicted phases of these elements, in the same method. Most of those were relaxed by a learned potential and then loosely by DFT, which in a few left the potential's cell as it was.", "In our tests the cohesive energies of 22 transition metals missed by 0.4 eV per atom on average, and a compound carries its elements' errors in proportion.", "A label such as O1 counts that element's sites, in the structure's order.", "The formation energy is relative to fcc Ca, hcp Y (ferromagnetic in r²SCAN, unlike the real metal; the moments lower that metal by about 40 meV per Y atom), fcc Al and O₂ molecules.", "Our list of phases has no other structure of this formula, so none was compared.", "The relaxed crystal is itself among the listed phases, one from the Materials Project.", "The gap in r²SCAN is typically 20 to 30% too narrow, by our tests."], "structure": {"cell": {"a": 3.639, "c": 11.803}, "sites": [["Ca", "2a", 0, 0, 0], ["Y", "2a", 0, 0, 0.2847], ["Al", "2a", 0, 0, 0.6378], ["O", "2a", 0, 0, 0.4735], ["O", "2a", 0, 0, 0.8108], ["O", "4b", 0, 0.5, 0.1487]], "relaxed_in": "r²SCAN", "before_relaxation": {"source": "a calculated one from the Materials Project", "space_group": "I4mm", "cell": {"a": 3.682, "c": 11.888}, "sites": [["Ca", "2a", 0, 0, 0], ["Y", "2a", 0, 0, 0.2851], ["Al", "2a", 0, 0, 0.6384], ["O", "2a", 0, 0, 0.4736], ["O", "2a", 0, 0, 0.8111], ["O", "4b", 0, 0.5, 0.149]]}}, "values": {"formation_energy_eV_per_atom": -3.502, "energy_above_hull_meV_per_atom": 16, "cohesive_energy_eV_per_atom": 6.52, "band_gap_eV": 4.09, "gap_is_direct": false, "least_direct_gap_eV": 4.66, "density_g_per_cm3": 4.67, "volume_Å3_per_atom": 11.16, "magnetic_order": "none", "dimensions_of_bonding": 3, "is_polar": true, "nearest_neighbours_Å": {"Al–O": 1.82, "Ca–O": 2.23, "Y–O": 2.23}, "neighbours": {"Ca": "9 O (1 at 2.23, 4 at 2.53 and 4 at 2.59 Å)", "Y": "9 O (1 at 2.23, 4 at 2.43 and 4 at 2.59 Å)", "Al": "6 O (4 at 1.82, 1 at 1.94 and 1 at 2.04 Å) [AlO₆ octahedron, uneven bonds, angles 86 to 94°]", "O1": "1 Al at 1.94 Å, 1 Y at 2.23 Å and 4 Ca at 2.59 Å", "O2": "1 Al at 2.04 Å, 1 Ca at 2.23 Å and 4 Y at 2.59 Å", "O3": "2 Al at 1.82 Å (172° apart), 2 Y at 2.43 Å and 2 Ca at 2.53 Å"}, "shortest_distances_of_other_pairs_Å": {"Ca–Al": 3.04, "Y–Al": 3.1, "Ca–Y": 3.36, "Ca–Ca": 3.64, "Y–Y": 3.64, "Al–Al": 3.64}, "lowest_mixture_of_other_formulas": [{"formula": "YAlO3", "space_group": "Pnma", "share_of_atoms": 0.714, "formation_energy_eV_per_atom": -3.638, "structure_is_from": "the Materials Project"}, {"formula": "CaO", "space_group": "Fm-3m", "share_of_atoms": 0.286, "formation_energy_eV_per_atom": -3.219, "structure_is_from": "the Materials Project"}], "energy_above_that_mixture_meV_per_atom": 16}, "notes_on_the_results": {"notes": ["Through its 9 O, Ca shares faces with 4 Ca, 1 Y and 4 Al, edges with 4 Y, and corners with 4 Ca, 4 Y and 1 Al. Through its 9 O, Y shares faces with 1 Ca, 4 Y and 4 Al, edges with 4 Ca, and corners with 4 Ca, 4 Y and 1 Al. Through its 6 O, Al shares faces with 4 Ca and 4 Y, and corners with 1 Ca, 1 Y and 4 Al (Al–O–Al 172°).", "No moments survive from a start with parallel spins.", "The band gap is indirect, from the zone-boundary point k = (0.5, 0.5, 0.5) to the zone-boundary point k = (0, 0, 1). The least direct gap lies at the zone-boundary point k = (0, 0, 1). Here k is in the reciprocal axes of the conventional cell."]}, "run_times": {"relaxation_and_ground_state": ["The learned potential PET-MAD, first guess at the structure, which DFT may not use (7 atoms): 10 s on 4 vCPUs (AMD EPYC).", "r²SCAN single point, 2 runs (7 atoms): 5 s (147 k-points, spin-polarised) and 7 s (512 k-points) on 4 vCPUs (Intel Xeon 6975P-C).", "r²SCAN relaxation (7 atoms, 147 k-points, 5 steps): 7 s on 4 vCPUs (Intel Xeon Platinum 8375C).", "r²SCAN single point with band energies, 2 runs (7 atoms, 147 k-points): 4 s (bands at 12 k-points) and 5 s (bands at 87 k-points) on 4 vCPUs.", "Together these used 2.5 vCPU-minutes."]}}